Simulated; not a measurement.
{"formula": "Mg5MnSe6", "space_group": "C2/m", "property": "phonon spectrum", "method": {"name": "harmonic phonons by finite displacements in r²SCAN", "program": "The DFT code for the forces and phonopy 4.13 for the interpolation, with our own scripts for the force constants and sums", "known_error": "In our tests of r²SCAN on magnetic insulators, mostly with a U, the highest optical frequency at Γ, without any longitudinal shift, was typically 1% from the measured one and at worst 35% (17 crystals), and the entropy, which lacks the spins' part, up to 22% too low (4)."}, "notes": ["The force constants are from frozen waves at 8 distinct wavevectors, on a superlattice that is at least 13 Å across.", "Its magnetic state has less symmetry than its space group, as has any distortion that comes with it, which can split modes, and where it makes two kinds of one named point, the softer is listed.", "The LO–TO splitting is from Born charges and ε∞ found by perturbation theory with PBEsol+U, on the crystal as relaxed in PBEsol+U, with a U of 3.9 eV on Mn, so the longitudinal modes and the highest frequency are less sure than the rest.", "The optical frequencies at Γ are without the shift of the longitudinal modes.", "The sums over the modes are given whether or not the crystal survives to each temperature, and leave out anharmonicity, thermal expansion and the spins' part.", "An instability between the calculated wavevectors could be missed, as could a weak one to a uniform strain.", "The Debye temperature is that of a Debye spectrum with the same mean frequency, and can lie far from the usual one, which rests on the sound waves.", "The dispersion's lines are in the reciprocal axes of the conventional cell, and run from Γ up to the wave that doubles the primitive cell. A point with * is interpolated, which is least sure for the lowest branches, and can make a real mode imaginary. At ζ = 0 the longitudinal modes have their shift for that direction. The moments make some equivalent directions unlike. Each line is only one of those, and its indices don't say which.", "Wavevectors q are in the reciprocal axes of the conventional cell. After ≡ comes the shortest equivalent one.", "The remaining notes are on the crystal's structure and ground state.", "r²SCAN can choose the wrong magnetic order, or give one to a crystal that really has none."], "caution": "The crystal's structure or ground state is in some doubt; see the notes after the results.", "values": {"has_imaginary_modes": false, "highest_frequency_cm-1": 321, "optical_frequencies_at_gamma_cm-1": [100, 101, 103, 107, 108, 108, 117, 119, 124, 128, 130, 138, 144, 150, 155, 158, 159, 178, 182, 183, 183, 183, 188, 193, 198, 200, 207, 209, 226, 229, 237, 241, 314], "highest_longitudinal_frequency_at_gamma_cm-1": 319, "frequencies_at_zone_boundary_cm-1": {"q = (0, 0, 1/2)": [72, 72, 74, 74, 103, 108, 108, 112, 112, 118, 124, 125, 126, 130, 135, 140, 151, 152, 155, 156, 158, 182, 182, 186, 188, 189, 196, 201, 208, 208, 226, 228, 239, 239, 294, 321], "q = (1, 0, 0) ≡ (0, 1, 0)": [78, 79, 80, 82, 84, 84, 101, 101, 109, 114, 117, 122, 127, 128, 132, 138, 139, 144, 150, 161, 178, 179, 184, 188, 190, 192, 193, 196, 202, 207, 213, 226, 237, 276, 298, 314], "q = (1/2, 1/2, 0)": [78, 82, 84, 88, 94, 101, 106, 113, 119, 120, 125, 125, 134, 134, 135, 137, 140, 144, 147, 155, 163, 182, 187, 190, 191, 195, 196, 200, 204, 205, 226, 233, 239, 245, 270, 291], "q = (1/2, 1/2, 1/2)": [78, 81, 83, 84, 93, 98, 99, 101, 101, 105, 111, 115, 118, 130, 141, 141, 144, 147, 148, 164, 178, 185, 188, 188, 189, 192, 194, 196, 198, 200, 213, 232, 245, 256, 274, 314], "q = (1, 0, 1/2) ≡ (0, 1, 1/2)": [86, 86, 92, 94, 95, 99, 101, 105, 105, 106, 121, 131, 134, 134, 139, 140, 146, 148, 149, 158, 167, 187, 189, 189, 189, 194, 195, 196, 199, 205, 232, 242, 242, 245, 257, 258]}, "dispersion_cm-1": {"(ζ, 0, 0)": {"ζ = 0": [0, 0, 0, 100, 101, 103, 108, 108, 108, 117, 120, 124, 128, 131, 143, 144, 152, 155, 158, 159, 178, 183, 183, 183, 188, 193, 198, 199, 207, 209, 224, 229, 237, 241, 291, 314], "ζ = 1/2*": [73, 79, 88, 91, 101, 102, 106, 108, 111, 111, 120, 124, 131, 134, 138, 141, 147, 149, 154, 156, 162, 183, 189, 189, 191, 191, 195, 197, 202, 203, 226, 228, 248, 251, 253, 300], "ζ = 1": [78, 79, 80, 82, 84, 84, 101, 101, 109, 114, 117, 122, 127, 128, 132, 138, 139, 144, 150, 161, 178, 179, 184, 188, 190, 192, 193, 196, 202, 207, 213, 226, 237, 276, 298, 314]}, "(0, ζ, 0)": {"ζ = 0": [0, 0, 0, 100, 101, 103, 107, 108, 109, 117, 119, 124, 128, 133, 138, 144, 150, 157, 159, 162, 178, 183, 183, 183, 188, 193, 194, 201, 207, 209, 225, 227, 237, 241, 292, 314], "ζ = 1/2*": [38, 43, 70, 89, 102, 104, 104, 106, 110, 110, 114, 115, 120, 121, 141, 141, 142, 148, 158, 165, 175, 175, 183, 186, 188, 198, 199, 203, 203, 209, 209, 214, 265, 282, 288, 294], "ζ = 1": [78, 79, 80, 82, 84, 84, 101, 101, 109, 114, 117, 122, 127, 128, 132, 138, 139, 144, 150, 161, 178, 179, 184, 188, 190, 192, 193, 196, 202, 207, 213, 226, 237, 276, 298, 314]}, "(0, 0, ζ)": {"ζ = 0": [0, 0, 0, 100, 101, 104, 107, 108, 108, 117, 120, 124, 128, 131, 140, 144, 155, 155, 158, 159, 178, 183, 183, 183, 186, 193, 198, 200, 207, 209, 225, 229, 237, 241, 285, 319], "ζ = 1/4*": [40, 40, 70, 94, 94, 106, 107, 108, 113, 115, 118, 122, 126, 134, 139, 147, 150, 155, 158, 158, 166, 183, 183, 187, 188, 191, 199, 200, 206, 207, 226, 229, 238, 240, 289, 320], "ζ = 1/2": [72, 72, 74, 74, 103, 108, 108, 112, 112, 118, 124, 125, 126, 130, 135, 140, 151, 152, 155, 156, 158, 182, 182, 186, 188, 189, 196, 201, 208, 208, 226, 228, 239, 239, 294, 321]}}, "density_of_states": {"bin_width_cm-1": 20, "percent_of_modes": [0, 0, 1, 3, 11, 16, 10, 12, 4, 19, 9, 3, 3, 3, 3, 1, 0]}, "mean_frequency_cm-1": 160, "mean_frequency_by_element_cm-1": {"Mg": 200, "Mn": 126, "Se": 132}, "debye_temperature_of_the_mean_frequency_K": 306, "widest_gap_cm-1": 0, "zero_point_energy_meV_per_atom": 29.7, "vibrational_free_energy_meV_per_atom": {"50 K": 29, "100 K": 26, "200 K": 7, "298 K": -23, "600 K": -159, "1000 K": -398}, "vibrational_entropy_J_per_K_mol_atoms": {"50 K": 2.9, "100 K": 11.1, "200 K": 24.7, "298 K": 33.9, "600 K": 50.8, "1000 K": 63.5}, "isochoric_heat_capacity_J_per_K_mol_atoms": {"50 K": 7.1, "100 K": 16.4, "200 K": 22.1, "298 K": 23.6, "600 K": 24.6, "1000 K": 24.8}, "isochoric_specific_heat_at_298_K_J_per_g_K": 0.436, "mean_on_site_force_constant_N_per_m": {"Mg": 61, "Mn": 58, "Se": 89}, "rms_displacement_along_one_axis_at_298_K_Å": {"Mg": 0.106, "Mn": 0.109, "Se": 0.088}, "rms_displacement_along_one_axis_at_0_K_Å": {"Mg": 0.062, "Mn": 0.052, "Se": 0.043}, "rms_displacement_by_axis_at_298_K_Å": {"Mg": {"a": 0.106, "b": 0.106, "c": 0.107}, "Mn": {"a": 0.108, "b": 0.108, "c": 0.109}, "Se": {"a": 0.088, "b": 0.087, "c": 0.088}}}, "structure": {"cell": {"a": 6.698, "b": 11.601, "c": 6.698, "beta": 109.46}, "sites": [["Mg", "2a", 0, 0, 0], ["Mg", "4g", 0, 0.3337, 0], ["Mg", "4h", 0, 0.1668, 0.5], ["Mn", "2d", 0, 0.5, 0.5], ["Se", "4i", 0.2504, 0, 0.7493], ["Se", "8j", 0.2495, 0.3336, 0.7495]], "relaxed_in": "r²SCAN", "starting_structure": "a calculated one from the Alexandria database"}, "ground_state": {"method": "r²SCAN", "program": "dft", "energy_above_hull_meV_per_atom": 20, "magnetic_order": "antiferromagnetic"}, "notes_on_the_results": {"notes": ["The zone's boundary is listed only where a wave doubles the cell. The softest mode there has 75% of its kinetic energy on Se and 17% on Mn. Mn moves furthest.", "The spectrum has no gap wider than 6 cm⁻¹.", "The forces are those of its calculated antiferromagnetic order at 0 K.", "The remaining notes are on the crystal's structure and ground state.", "Without a U, the gap in r²SCAN of a compound with moments on an open d shell can be several times too narrow."]}, "run_times": {"this_property": ["r²SCAN single point, 179 runs (spin-polarised): from 27 s to 3.0 min (both of those: 24 atoms, 72 k-points) on 16 vCPUs, summing to 3.2 h.", "PBEsol+U single point, 2 runs (24 atoms, spin-polarised): 9 s (24 k-points) and 24 s (96 k-points) on 16 vCPUs (AMD EPYC).", "PBEsol+U relaxation (24 atoms, 24 k-points, spin-polarised, 5 steps): 16 s on 16 vCPUs (AMD EPYC).", "PBEsol+U single point with band energies, 3 runs (24 atoms, 96 k-points, spin-polarised): from 25 s (bands at 30 k-points) to 64 s (bands at 103 k-points) on 16 vCPUs (AMD EPYC), summing to 2.2 min.", "PBEsol+U DFPT permittivity and Born charges with their ground state (24 atoms, 32 k-points, further k-points of its own for the field's response, spin-polarised): 3.8 min on 16 vCPUs (AMD EPYC).", "phonopy, phonon spectrum and thermal properties from given force constants (12 atoms): 5 s on 4 vCPUs (AMD EPYC).", "phonopy, phonon density of states from given force constants (12 atoms): 3 s on 4 vCPUs (AMD EPYC).", "phonopy, phonon dispersion from given force constants (12 atoms): 1 s on 4 vCPUs (AMD EPYC).", "Together these used 53 vCPU-hours."]}}